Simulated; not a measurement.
{"what": "Modifying a surface, as before an etch: O replaced by 2 F, on a rearranged form of fluorinated α-Al₂O₃(1-102), with terminal F and bridging F", "coverage": "6 exchanges in the cell, which is 4.9 per nm², or 6/5 for each (1×1) cell of the unreconstructed face", "series": "The coverage changes, through 1, 2, 3, 4 and 6 in the cell.", "method": "Plane-wave PAW DFT in our DFT code, with a smooth cutoff centred on 570 eV, a Γ-centred 2×2 mesh, a dipole correction, and Gaussian smearing of 0.02 eV, extrapolated to zero. Slabs and gases were relaxed in r²SCAN+rVV10. RPBE, rev-vdW-DF2 and HSE06 are single points on the r²SCAN+rVV10 structures and lattice, and of those only rev-vdW-DF2 has dispersion. The cell keeps the untreated lattice, so a modified layer can be strained. Energies have no zero-point, thermal or spin–orbit terms, and none is a barrier. Each slab's energy had a search for lower electronic states, spin-polarised ones included (a lighter one in HSE06). Each gas is the lowest of a few shapes, in each functional's own lowest spin, which needn't be the measured ground state.", "starting_surface": "Al₆₀F₄₀O₇₀, over 121.7 Å². The slab was cut from the bulk crystal, with 3 layers of five planes, of which the lowest is held. Some of the top layer's O were each exchanged for two F, at places that were sought with the learned potential PET-MAD and ranked in r²SCAN+rVV10. Its back has the same ending, which is held too. All that, and any count in its name, describes the surface as it was first made. A further search with nothing added, on learned potentials and then in DFT, found a rearranged form, which is the start here. Its energy against the first, in eV a cell, is -1.62 in r²SCAN+rVV10, -2.88 in RPBE and -1.61 in rev-vdW-DF2. Back bonds broken: 20 Al–O and 15 Al–F. New ones: none. Atoms other than H, N, O, S and halogens that lie over 1.2 Å from the first places that they best match: 5 Al (up to 1.4 Å). A real surface needn't have this form.", "search": "Basin hopping with short anneals, on the learned potentials PET-MAD-XS and PET-MAD-S (1.6), which have no spin, tried 16,752 structures, with the added atoms on the surface, in its bonds and beneath it. From the lowest, 200 more were tried on another learned potential. The lowest from a search that began on the surface as it was first made was a start and a candidate too. The lowest structures at a neighbouring coverage (after a further search) were also tried here, first on a learned potential. The surface's own atoms could move, but none was added or lost beyond the exchange, which fixes only the net composition. A structure didn't count if a molecule had come off, if two like added atoms had bonded, if one lay among the held atoms, or if it stood over 6 Å above the starting top. DFT calculated 20 of them and relaxed 7, with PET-MAD-S choosing the optimiser's steps. The lowest in this cell needn't be the real surface's form, nor one that it can reach.", "known_errors": "This surface's values haven't been checked against measurements. On elemental metals, r²SCAN+rVV10 overbound 14 measured adatoms by a mean 12% of their bonds (0.41 eV), and RPBE erred by 5%. Against nine measured enthalpies of reactions among main-group gases, the bare electronic energies were off by a mean 2% (0.16 eV) in r²SCAN+rVV10, 8% in RPBE, 5% in rev-vdW-DF2 and 2% in HSE06. Against four of tungsten's fluorides, which also lack spin–orbit coupling, r²SCAN+rVV10 overbound by a mean 7% (0.9 eV). Removal energies haven't been checked against measurements, and aren't etch rates. They can jump by several eV between coverages, with how well the hole heals. Of about 1,600 whose remaining atoms another calculation also reached, a fifth were over 10% lower with the rest in its lowest known form. RPBE's removal energies can be far below the others'. In one test each on Si, TiN and HfO₂, relaxing the slabs in RPBE at its own volume raised them by 1, 5 and 19% (up to 0.65 eV), which closed under a fifth of that difference. A second search, twice as hard and from another seed, ended over 0.05 eV a cell above or below the first in 3 of 78 plain overlayers, and in 33 of 76 rebuilt layers. Those 33 differed by a median 3% of the mean reaction energy (0.04 eV), and four by over 10%. On the same structures and one k-point, VASP differed from our DFT code by a mean 0.7% in both 173 reaction energies (0.01 eV) and 100 removal energies (0.03 eV). Lower structures can still have been missed. A rebuilt layer's shift of levels depends on the structure that its search ended in, which all the methods share. In 76 such layers a second search moved it by a mean 22% (0.24 eV) in r²SCAN+rVV10, and by up to 2 eV, with a change of sign. It moved 78 plain overlayers' shifts by a mean 4%, and seven of those by 0.05 to 0.5 eV. ", "lowest_structure_in_r²SCAN+rVV10": "Back bonds broken in the cell, besides those of the atoms that were exchanged: 12 (9 of them to the starting surface's bridging OH, NHₓ or F). Added atoms that lie beneath a neighbour: 1. Atoms other than H, N, O, S and halogens that lie over 1.2 Å from the starting places that they best match: 9 Al (up to 3.8 Å; 3 lifted by over 1.5 Å, and at most 2.2). With so many moved, another matching of the atoms could give far fewer broken and new bonds. New bonds among the surface's own atoms: 9 Al–O and 11 Al–F.", "reaction_energies_eV (negative is downhill)": [{"reaction": "O(surface) + 2 HF(g) → 2 F(surface) + H₂O(g)", "mean_from_the_starting_surface": {"r²SCAN+rVV10": -1.78, "RPBE": -1.15, "rev-vdW-DF2": -1.5, "HSE06": -1.43}, "methods_on_its_sign": "they agree", "mean_from_4_to_6_in_the_cell": {"r²SCAN+rVV10": -1.75, "RPBE": -0.98, "rev-vdW-DF2": -1.45, "HSE06": -1.29}}, {"reaction": "O(surface) + F₂(g) → 2 F(surface) + 1/2 O₂(g)", "mean_from_the_starting_surface": {"r²SCAN+rVV10": -4.92, "RPBE": -4.19, "rev-vdW-DF2": -4.5, "HSE06": -4.63}, "methods_on_its_sign": "they agree"}], "taking_off_an_atom": {"about": "The energy to take one atom of the surface into the gas, alone or with ligands from within 5 Å. PET-MAD-S ranked up to 12 unlike atoms that have enough within that reach, mostly with only their own and the nearest others, and DFT relaxed what the easiest of those left behind. That had no further search, so each value is an upper bound on its reaction's energy in this cell. A lone atom was taken from a modified site. Bonds and moves are net changes, since a like atom can drop into the hole. Only these products were tried.", "from_this_surface": [{"leaves_as": "AlF₃(g)", "its_unpaired_electrons_in_r²SCAN+rVV10": 0, "energy_eV": {"r²SCAN+rVV10": 3.74, "RPBE": 1.76, "rev-vdW-DF2": 3.01, "HSE06": 2.87}, "methods_on_the_sign": "they agree", "bonds_cut": {"Al–F": 5}, "net_bonds_gained_by_the_rest": {"Al–F": -1}, "its_ligands": "It had 3 of its 3 ligands already.", "atoms_tried": 6, "largest_move_of_the_rest_Å": 1.05}]}, "the_modified_layer": {"about": "All in r²SCAN+rVV10, as means over each group. For the surface's own atoms, two numbers are the values before and after the modification. Bonds are judged by distance. A back bond joins two of the starting surface's atoms, other than H and terminal groups, and counts as broken once it's 25% longer or another atom has gone into it. ICOHP (more negative for a stronger covalent bond, and not a bond energy) and the bond order ICOBI come from our DFT code's own, still provisional projection, and compare only between bonds of the same elements. Bader's charges are left out where their basins are in doubt. Löwdin's depend on the projection, and show only trends. The starting surface already has atoms like the added ones, so which count as added, here and in the structure, goes only by matching their places, and differs from the net change. That also counts any contact that has only slipped across our limit for a bond, with hardly a move.", "added_atoms": [{"atoms": "7 F, bonded to 2 Al", "height_over_those_Å": 0.5, "Bader_charge_e": -0.89, "Löwdin_charge_e": -0.46, "F–Al": {"length_Å": 1.833, "range_Å": [1.76, 1.99], "ICOHP_eV": -5.19, "ICOBI": 0.37}}, {"atoms": "3 F, bonded to 1 Al", "height_over_those_Å": 1.47, "Bader_charge_e": -0.86, "Löwdin_charge_e": -0.54, "F–Al": {"length_Å": 1.635, "ICOHP_eV": -7.92, "ICOBI": 0.65}}, {"atoms": "1 F, bonded to 3 Al", "height_over_those_Å": 0.19, "Bader_charge_e": -0.93, "Löwdin_charge_e": -0.42, "F–Al": {"length_Å": 1.977, "range_Å": [1.87, 2.03], "ICOHP_eV": -3.68, "ICOBI": 0.26}}, {"atoms": "1 F, bonded to 3 Al, with at least one of those over 0.6 Å above it", "height_over_those_Å": -0.04, "Bader_charge_e": -0.91, "Löwdin_charge_e": -0.44, "F–Al": {"length_Å": 1.993, "range_Å": [1.9, 2.1], "ICOHP_eV": -3.62, "ICOBI": 0.27}}], "net_change_in_the_count_of_F_atoms, by_their_bonds_to_atoms_other_than_H": {"F with 1": -2, "F with 2": 7, "F with 3": 7}, "lowest_and_highest_added_atom_over_the_starting_top_Å": [-3.9, 2.34], "mean_distance_to_the_nearest_like_added_atom_Å": {"F": 2.68}, "the_surface's_atoms": [{"atoms": "5 Al, bonded to 1 F of the added atoms", "rise_Å": 0.11, "Bader_charge_e": [2.6, 2.62], "change_of_Löwdin_charge_e": 0.0, "back_bonds_an_atom": {"before": 4.8, "kept": 3.8, "broken": 0.2, "lost_in_the_exchange": 0.8, "new": {"O": 0.4, "F": 0.4}}, "kept_back_bonds": {"to": "F, O", "length_Å": [1.836, 1.869], "ICOHP_eV": [-5.37, -5.11], "ICOBI": [0.457, 0.421]}}, {"atoms": "1 lifted Al, bonded to 1 F of the added atoms", "rise_Å": 1.66, "Bader_charge_e": [2.62, 2.65], "change_of_Löwdin_charge_e": 0.09, "back_bonds_an_atom": {"before": 5.0, "kept": 2.0, "broken": 1.0, "lost_in_the_exchange": 2.0, "new": {"F": 2.0}}, "kept_back_bonds": {"to": "F", "length_Å": [1.814, 1.848], "ICOHP_eV": [-5.13, -4.76], "ICOBI": [0.391, 0.35]}}, {"atoms": "4 Al, bonded to 2 F of the added atoms", "rise_Å": 0.35, "Bader_charge_e": [2.6, 2.63], "change_of_Löwdin_charge_e": 0.02, "back_bonds_an_atom": {"before": 4.2, "kept": 3.0, "lost_in_the_exchange": 1.2}, "kept_back_bonds": {"to": "F, O", "length_Å": [1.822, 1.832], "ICOHP_eV": [-5.46, -5.43], "ICOBI": [0.469, 0.443]}}, {"atoms": "1 Al, bonded to 3 F of the added atoms", "rise_Å": 0.03, "Bader_charge_e": [2.6, 2.63], "change_of_Löwdin_charge_e": 0.07, "back_bonds_an_atom": {"before": 5.0, "kept": 3.0, "lost_in_the_exchange": 2.0}, "kept_back_bonds": {"to": "F, O", "length_Å": [1.932, 1.86], "ICOHP_eV": [-4.61, -5.15], "ICOBI": [0.396, 0.425]}}, {"atoms": "2 lifted Al, bonded to 3 F of the added atoms", "rise_Å": 1.94, "Bader_charge_e": [2.62, 2.65], "change_of_Löwdin_charge_e": 0.07, "back_bonds_an_atom": {"before": 5.0, "kept": 2.0, "broken": 2.0, "lost_in_the_exchange": 1.0, "new": {"F": 1.0}}, "kept_back_bonds": {"to": "F", "length_Å": [1.814, 1.892], "ICOHP_eV": [-5.14, -4.31], "ICOBI": [0.391, 0.315]}}], "broken_back_bonds_in_the_cell": 12}, "levels_eV": {"about": "The edges are the highest filled and lowest empty levels on the mesh, from the vacuum over the top face. The whole slab's are often states of its untreated back, so the upper half's take only levels with a third or more of their weight above about the starting slab's middle, and can jump by 1 eV or more as a level crosses that share. They are a thin slab's, which may be surface states, and aren't the bulk's ionisation energy or electron affinity.", "edges": {"r²SCAN+rVV10": {"before": {"whole_slab": [-7.8, -2.03], "upper_half": [-8.48, -2.03]}, "after": {"whole_slab": [-8.75, -2.95], "upper_half": [-9.22, -2.95]}}, "HSE06": {"before": {"whole_slab": [-8.93, -1.86], "upper_half": [-9.41, -1.86]}, "after": {"whole_slab": [-9.89, -2.81], "upper_half": [-10.15, -2.81]}}}, "rise_of_the_vacuum_level_over_the_held_atoms'_potential": {"r²SCAN+rVV10": 0.95, "RPBE": 0.93, "rev-vdW-DF2": 0.92, "HSE06": 0.96}}, "other_structures": {"others_that_r²SCAN+rVV10_relaxed_to_within_0.01_to_0.2_eV_a_cell": 1}, "structure": {"about": "Relaxed in r²SCAN+rVV10, in Cartesian Å, and without its 80 deepest atoms.", "cell": [[10.798, 0.0, 0.0], [0.674, 11.272, 0.0], [0.0, 0.0, 31.0]], "added": ["F 8.32 8.69 16.47", "F 9.80 1.58 16.09", "F 1.28 6.07 16.09", "F 8.20 6.02 15.71", "F 10.21 7.53 14.89", "F 10.12 5.10 14.46", "F 7.03 6.30 11.41", "F 4.74 1.80 11.33", "F 4.77 10.56 11.31", "F 6.43 3.86 11.28", "F 8.85 8.33 11.26", "F 4.75 5.42 10.23"], "others": ["Al 8.43 7.78 15.12", "F 8.24 3.29 14.75", "F 6.58 7.66 14.68", "Al 0.72 6.26 14.56", "Al 9.30 1.74 14.55", "F 7.91 0.59 14.37", "Al 8.37 4.99 14.28", "F 8.57 9.28 13.90", "F 1.79 7.53 13.84", "F 6.62 5.19 13.79", "F 1.76 4.96 13.74", "F 10.23 0.32 13.73", "F 10.42 2.81 13.67", "F 8.35 6.74 13.46", "Al 6.40 6.85 13.11", "Al 8.44 10.74 13.03", "F 4.75 6.75 12.55", "F 8.71 4.46 12.49", "F 10.89 6.56 12.49", "F 6.91 11.22 12.49", "F 8.50 1.99 12.46", "F 2.30 10.92 12.43", "F 11.14 9.14 12.42", "F 2.06 2.61 12.40", "F 6.64 8.44 12.36", "F 4.07 4.15 12.35", "Al 2.28 4.42 12.12", "Al 1.54 7.71 12.08", "Al 11.42 11.18 12.05", "Al 9.98 3.15 11.97", "O 9.56 10.91 11.64", "O 2.37 6.14 11.48", "O 0.51 4.23 11.46", "O 2.92 8.61 11.43", "O 10.69 1.59 11.37", "Al 3.81 7.12 10.83", "Al 3.03 10.31 10.80", "Al 4.65 3.46 10.76", "Al 5.55 0.17 10.70", "Al 1.49 2.26 10.67", "Al 11.02 5.82 10.65", "Al 10.28 9.15 10.64", "Al 7.90 4.70 10.64", "Al 8.64 1.27 10.64", "Al 6.97 8.24 10.60", "O 0.93 10.36 10.39", "O 8.96 3.17 10.37", "O 0.56 7.66 10.37", "O 2.81 3.61 10.33", "O 9.29 5.79 10.27", "O 6.95 1.28 10.26", "O 2.35 0.81 10.25", "O 7.16 9.96 10.22", "O 5.25 7.99 10.22", "O 0.70 2.80 9.02", "O 5.27 3.25 9.02", "O 1.06 5.50 9.02", "O 9.45 0.98 9.01", "O 3.12 7.29 9.01", "O 3.53 9.97 9.00", "O 9.70 9.59 8.99", "O 7.24 5.07 8.99", "O 7.70 7.75 8.98", "O 4.86 0.55 8.97", "Al 1.32 7.40 8.66", "Al 2.15 4.04 8.65", "Al 11.22 10.80 8.65", "Al 9.69 2.89 8.63", "Al 3.06 0.60 8.63", "Al 6.34 1.76 8.62", "Al 4.59 8.51 8.62", "Al 8.76 6.30 8.61", "Al 7.88 9.69 8.58", "Al 5.47 5.13 8.53", "O 1.15 9.11 7.95", "O 7.85 2.61 7.93", "O 10.27 7.12 7.93", "O 2.91 2.34 7.92", "O 3.66 4.85 7.91", "O 9.52 4.59 7.90", "O 1.22 0.33 7.89", "O 6.08 9.35 7.86", "O 5.34 6.82 7.86", "O 7.10 0.10 7.85"]}, "beyond_DFT": {"method": "The RPA is exact exchange and the random-phase approximation's correlation on PBEsol's orbitals, in our DFT code, as single points without spin on the r²SCAN+rVV10 structures, and rSE adds renormalised single excitations. The slabs have one shifted k-point, or 2×2 where that needed a large correction, and 10 Å or more of vacuum, and the response a cutoff of 200 eV, with our DFT code's own corrections for the mesh and that cutoff. A 2×2 mesh moved three such energies by at most 2%, and six with large corrections by 1 to 22% (about 0.02 eV at most). 400 eV moved three on Si(100) by about 1%. These values haven't been checked against measurements.", "k_mesh": "1×1", "reaction": "O(surface) + 2 HF(g) → 2 F(surface) + H₂O(g)", "mean_from_the_starting_surface_eV": {"RPA": -1.53, "RPA+rSE": -1.71}}, "run_times": ["r²SCAN+rVV10 relaxation of the starting surface in our DFT code, with other functionals' single points, 2 runs (170 atoms): 555 to 664 s each on 16 vCPUs (AMD EPYC).", "r²SCAN+rVV10 relaxations of a gas in our DFT code, with other functionals' single points, 5 runs (2 to 4 atoms): 85 to 1,851 s each on 8 vCPUs (AMD EPYC).", "relaxations with the treatment undone, on the learned potential PET-MAD-S (1.6): 190 s on 16 vCPUs (AMD EPYC 9755).", "HSE06 single points in our DFT code, from r²SCAN+rVV10's states, 2 runs (170 to 176 atoms): 44 to 71 s each on one H100.", "basin hopping on the learned potentials PET-MAD-XS and PET-MAD-S (1.6), 5 runs (176 atoms): 6,223 to 14,223 s each on 16 vCPUs (AMD EPYC).", "random changes to structures, with no calculation: 14 s on 4 vCPUs (AMD EPYC).", "relaxations with a learned potential, and not DFT, 3 runs (176 atoms): 2 to 30 s each on one shared H100.", "r²SCAN+rVV10 relaxations of a coverage's candidates in our DFT code, with other functionals' single points (176 atoms): 4,987 s on 16 vCPUs (Intel Xeon).", "r²SCAN+rVV10 relaxations of the surfaces that products leave behind, in our DFT code, with other functionals' single points (172 atoms): 577 s on 16 vCPUs (AMD EPYC).", "the RPA on PBEsol's orbitals, in our DFT code, 3 runs (3 to 176 atoms): 14 to 71 s each on one H100.", "the RPA on PBEsol's orbitals, in our DFT code (2 atoms): 10 s on one H200."]}